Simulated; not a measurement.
{"formula": "BaCuTeF", "space_group": "P4/nmm", "property": "formation and cohesive energy", "units": {"formation energy": "eV per atom", "cohesive energy": "eV per atom"}, "notes": ["These energies are for 0 K, without zero-point motion, and without spin–orbit coupling unless their method names it.", "The starting structure is a calculated one from the Materials Project, with 8 atoms in the primitive cell.", "A method without structure_from relaxed the crystal itself. Its time sums all of its runs on this crystal, with any search of magnetic orders. A method with structure_from starts from that ground state, whose runs its time leaves out, and so does one with relaxed_again_from, which then relaxes the crystal by its own method. Runs on elements and free atoms, which many crystals share, are mostly left out too. Machines differ, so like runs' times can differ severalfold. K-points are counted before symmetry."], "calculated": {"the local density approximation": [{"method": "LDA", "program": "our DFT code", "notes": ["Its PAW files were made for PBE, and in tests two programs' LDA formation energies typically differed by 0.01 eV per atom, and by 0.02 in oxides."], "values": {"formation energy": -2.032}, "vCPU_hours": 0.049, "longest_run": "Our DFT code, LDA single point with band energies (8 atoms, 128 k-points, bands at 91 k-points): 10 s on 4 vCPUs (AMD EPYC)"}], "GGAs": [{"method": "BLYP", "program": "our DFT code", "values": {"formation energy": -1.999}, "vCPU_hours": 0.043, "longest_run": "Our DFT code, BLYP relaxation (8 atoms, 75 k-points, 6 steps): 10 s on 4 vCPUs (AMD EPYC)"}, {"method": "PBE", "program": "VASP 6.6.1", "values": {"formation energy": -1.935}}, {"method": "PBE", "program": "our DFT code", "values": {"formation energy": -1.932}, "vCPU_hours": 0.07, "longest_run": "Our DFT code, PBE relaxation (8 atoms, 100 k-points, 6 steps): 13 s on 4 vCPUs (AMD EPYC)"}, {"method": "PBEsol", "program": "our DFT code", "values": {"formation energy": -1.94}, "vCPU_hours": 0.064, "longest_run": "Our DFT code, PBEsol relaxation (8 atoms, 100 k-points, 6 steps): 12 s on 4 vCPUs (AMD EPYC)"}, {"method": "PBEsol", "program": "VASP 6.6.1", "values": {"formation energy": -1.942}}, {"method": "revPBE", "program": "our DFT code", "values": {"formation energy": -1.884}, "vCPU_hours": 0.042, "longest_run": "Our DFT code, revPBE relaxation (8 atoms, 75 k-points, 6 steps): 10 s on 4 vCPUs (AMD EPYC)"}, {"method": "RPBE", "program": "our DFT code", "values": {"formation energy": -1.881}, "vCPU_hours": 0.047, "longest_run": "Our DFT code, RPBE relaxation (8 atoms, 75 k-points, 6 steps): 11 s on 4 vCPUs (AMD EPYC)"}], "GGAs with dispersion forces": [{"method": "BEEF-vdW", "program": "VASP 6.6.1", "values": {"formation energy": -2.01}}, {"method": "optB86b-vdW", "program": "VASP 6.6.1", "values": {"formation energy": -2.016}}, {"method": "optB88-vdW", "program": "VASP 6.6.1", "values": {"formation energy": -2.061}}, {"method": "PBE+D3", "program": "our DFT code", "values": {"formation energy": -1.94}, "vCPU_hours": 0.071, "longest_run": "Our DFT code, PBE+D3 relaxation (8 atoms, 100 k-points, 6 steps): 10 s on 4 vCPUs (AMD EPYC)"}, {"method": "rev-vdW-DF2", "program": "VASP 6.6.1", "values": {"formation energy": -2.007}}, {"method": "revPBE+D3", "program": "our DFT code", "values": {"formation energy": -1.883}, "vCPU_hours": 0.072, "longest_run": "Our DFT code, revPBE+D3 single point with band energies (8 atoms, 128 k-points, bands at 72 k-points): 10 s on 4 vCPUs (AMD EPYC)"}, {"method": "rVV10", "program": "VASP 6.6.1", "values": {"formation energy": -1.99}}, {"method": "vdW-DF-cx", "program": "VASP 6.6.1", "values": {"formation energy": -1.984}}, {"method": "vdW-DF2", "program": "VASP 6.6.1", "values": {"formation energy": -2.084}}, {"method": "vdW-DF3-opt2", "program": "VASP 6.6.1", "values": {"formation energy": -2.019}}], "meta-GGAs": [{"method": "LAK", "program": "VASP 6.6.1", "values": {"formation energy": -2.147}}, {"method": "MS2", "program": "VASP 6.6.1", "values": {"formation energy": -1.96}}, {"method": "revTPSS", "program": "VASP 6.6.1", "notes": ["In our tests this functional took one or more elements, which it isn't run on, to energies that seem too low by over 0.1 eV per atom. A compound could do the same."], "values": {"formation energy": -1.915}}, {"method": "r²SCAN", "program": "our DFT code", "values": {"formation energy": -2.14, "cohesive energy": 4.41}, "vCPU_hours": 0.061, "longest_run": "Our DFT code, r²SCAN single point (8 atoms, 196 k-points): 12 s on 4 vCPUs (AMD EPYC)"}, {"method": "r²SCAN", "program": "VASP 6.6.1", "values": {"formation energy": -2.145, "cohesive energy": 4.4}}, {"method": "r²SCAN+D3", "program": "our DFT code", "values": {"formation energy": -2.146}, "vCPU_hours": 0.053, "longest_run": "Our DFT code, r²SCAN+D3 single point (8 atoms, 196 k-points): 11 s on 4 vCPUs (AMD EPYC)"}, {"method": "r²SCAN+D4", "program": "our DFT code", "values": {"formation energy": -2.14}, "vCPU_hours": 0.046, "longest_run": "Our DFT code, r²SCAN+D4 relaxation (8 atoms, 75 k-points, 5 steps): 10 s on 4 vCPUs (AMD EPYC)"}, {"method": "r²SCAN+rVV10", "program": "our DFT code", "values": {"formation energy": -2.161, "cohesive energy": 4.6}, "vCPU_hours": 0.074, "longest_run": "Our DFT code, r²SCAN+rVV10 single point with band energies (8 atoms, 75 k-points, bands at 3 k-points): 14 s on 4 vCPUs (Intel Xeon Platinum 8259CL)"}, {"method": "r²SCAN-L", "program": "VASP 6.6.1", "notes": ["In our tests this functional took one or more elements, which it isn't run on, to energies that seem too low by over 0.1 eV per atom. A compound could do the same."], "values": {"formation energy": -2.056}}, {"method": "SCAN", "program": "VASP 6.6.1", "values": {"formation energy": -2.121}}, {"method": "r²SCAN+rVV10, corrected for spin–orbit coupling", "program": "our DFT code", "structure_from": "r²SCAN+rVV10", "spin_orbit_shift_from": {"formation energy": "r²SCAN+rVV10+SOC in our DFT code"}, "values": {"formation energy": -2.156}, "vCPU_hours": 0.053, "longest_run": "Our DFT code, r²SCAN+rVV10+SOC single point with band energies (8 atoms, 75 k-points, bands at 9 k-points): 12 s on 4 vCPUs (AMD EPYC)"}, {"method": "r²SCAN, corrected for spin–orbit coupling", "program": "our DFT code", "structure_from": "r²SCAN", "spin_orbit_shift_from": {"formation energy": "r²SCAN+SOC in our DFT code"}, "values": {"formation energy": -2.135}, "vCPU_hours": 0.058, "longest_run": "Our DFT code, r²SCAN+SOC single point with band energies (8 atoms, 75 k-points, bands at 9 k-points): 16 s on 4 vCPUs (AMD EPYC)"}], "hybrid functionals": [{"method": "B3LYP", "program": "our DFT code", "values": {"formation energy": -2.194}, "vCPU_hours": 0.4, "longest_run": "Our DFT code, B3LYP relaxation (8 atoms, 36 k-points, 6 steps): 60 s on 16 vCPUs (Intel Xeon)"}, {"method": "HSE06", "program": "our DFT code", "values": {"formation energy": -2.138}, "vCPU_hours": 0.34, "longest_run": "Our DFT code, HSE06 relaxation (8 atoms, 36 k-points, 5 steps): 29 s on 16 vCPUs (AMD EPYC)"}, {"method": "HSE06+D3", "program": "our DFT code", "values": {"formation energy": -2.173}, "vCPU_hours": 0.28, "longest_run": "Our DFT code, HSE06+D3 relaxation (8 atoms, 36 k-points, 6 steps): 33 s on 16 vCPUs (AMD EPYC)"}, {"method": "HSEsol", "program": "our DFT code", "values": {"formation energy": -2.151}, "vCPU_hours": 0.94, "longest_run": "Our DFT code, HSEsol relaxation (8 atoms, 36 k-points, 7 steps): 2.9 min on 16 vCPUs (Intel Xeon)"}, {"method": "PBE0", "program": "our DFT code", "values": {"formation energy": -2.162}, "vCPU_hours": 0.34, "longest_run": "Our DFT code, PBE0 relaxation (8 atoms, 36 k-points, 5 steps): 46 s on 16 vCPUs (Intel Xeon)"}, {"method": "r²SCAN0", "program": "our DFT code", "values": {"formation energy": -2.306}, "vCPU_hours": 0.31, "longest_run": "Our DFT code, r²SCAN0 relaxation (8 atoms, 36 k-points, 3 steps): 27 s on 16 vCPUs (Intel Xeon)"}, {"method": "r²SCANh", "program": "our DFT code", "values": {"formation energy": -2.21}, "vCPU_hours": 0.28, "longest_run": "Our DFT code, r²SCANh relaxation (8 atoms, 36 k-points, 3 steps): 24 s on 16 vCPUs (Intel Xeon)"}, {"method": "HSE06, corrected for spin–orbit coupling", "program": "our DFT code", "structure_from": "HSE06", "spin_orbit_shift_from": {"formation energy": "r²SCAN+SOC in our DFT code"}, "values": {"formation energy": -2.132}, "vCPU_hours": 0.23, "longest_run": "Our DFT code, HSE06+SOC single point (8 atoms, 18 k-points): 40 s on 16 vCPUs (Intel Xeon)"}]}, "without_a_value": [{"methods": ["AM05 in VASP"], "why": "It ran, and gave no value of this that we count. Its report says: Elemental F couldn't be calculated in AM05, so there is no formation energy."}, {"methods": ["r²SCAN in ABINIT"]}, {"methods": ["OFR2 in VASP"], "why": "Our set-up doesn't run it."}]}